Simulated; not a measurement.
{"formula": "BiScO3", "space_group": "R-3", "property": "refractive index and optical absorption", "method": {"name": "r²SCAN by independent particles, moved to HSE06's gap, without excitons, local fields, phonons or spin–orbit coupling", "program": "dft", "known_error": "In our tests on 54 crystals with direct gaps over 1.2 eV, it missed the refractive index measured below the gap by 3% on average, while Abbe numbers were about a quarter too high, and absorption near the edge was often only half the measured."}, "notes": ["If p, d or f levels of Bi form a band edge, spin–orbit coupling mixes them, which can shrink the spread between polarisations.", "The onsets share the error of HSE06's gap. In our tests on 56 compounds of Tl, Pb or Bi, HSE06 without spin–orbit coupling missed the measured gap by 0.5 eV on average, and was usually too wide.", "Coordinates of k are in the reciprocal axes of the conventional cell.", "The remaining notes are on the crystal's structure and ground state.", "With spin–orbit coupling a gap in r²SCAN is usually too narrow, so it needn't be nearer the real one than the gap without."], "caution": "Some of these results are doubtful; see the notes after them.", "structure": {"cell": {"a": 5.714, "c": 14.603}, "sites": [["Bi", "6c", 0, 0, 0.1378], ["Sc", "6c", 0, 0, 0.3538], ["O", "18f", 0.0296, 0.4152, 0.9178]], "relaxed_in": "r²SCAN", "starting_structure": "a calculated one from the Alexandria database"}, "values": {"refractive_index_at_long_wavelengths": 2.32, "electronic_permittivity": 5.37, "refractive_index_at_589_nm": 2.41, "birefringence_at_long_wavelengths": 0.012, "birefringence_at_589_nm": 0.003, "abbe_number": 20, "onset_of_direct_absorption_at_1_per_μm_eV": 3.45, "onset_above_band_gap_eV": 0.02, "onset_of_direct_absorption_at_10_per_μm_eV": 4.32, "direct_absorption_at_589_nm_per_μm": 0, "efficiency_of_an_ideal_solar_cell_0.5_μm_thick_by_direct_absorption_percent": 1.4}, "ground_state": {"method": "r²SCAN", "program": "dft", "energy_above_hull_meV_per_atom": 93, "magnetic_order": "none"}, "notes_on_the_results": {"notes": ["Every transition is moved up by 0.64 eV, which makes the least direct gap 3.42 eV, as in HSE06. That is also its band gap.", "The transition across r²SCAN's least direct gap, at the zone-boundary point k = (0, 0, 1.5), is allowed: its Kane energy 2|p|²/m is 1.06 eV, as a mean over polarisations (0.00 across c and 3.2 along c).", "Some polarisation reaches 1 per μm at 3.42 eV, and at 4.09 eV all of them do, a spread of 0.67 eV. By axis, it is first reached at 4.09 eV across c and 3.42 eV along c.", "Up to 10 eV, the mean ε₂, smoothed by 0.1 eV, has peaks of 10 at 6.3 eV and 6.3 at 9.5 eV.", "Spin–orbit coupling, which is left out, narrows the least direct gap by 0.29 eV, and may move the onsets by as much.", "The remaining notes are on the crystal's structure and ground state.", "Another structure of this formula, one from the Materials Project in space group C2/c, lies 68 meV per atom below the crystal.", "Without spin–orbit coupling, a wide gap in r²SCAN of an oxide of Bi is typically within about 10% of the measured edge of absorption."]}, "run_times": {"this_property": ["HSE06 single point (10 atoms, 4×4×4 k-mesh): 10 s on 16 vCPUs (AMD EPYC).", "r²SCAN single point with independent-particle optics (10 atoms, 5×5×5 k-mesh, 85 bands, k·p interpolation between the k-points): 34 s on 4 vCPUs (AMD EPYC).", "r²SCAN single point with independent-particle optics (10 atoms, 5×5×5 k-mesh, 1 k-point for the optics, 27 empty bands): 9 s on 4 vCPUs (AMD EPYC).", "Together these used 5.5 vCPU-minutes."]}}